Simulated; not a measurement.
{"formula": "TlHgCl3", "space_group": "Pnma", "property": "refractive index and optical absorption", "method": {"name": "r²SCAN+rVV10 by independent particles, moved to HSE06's gap, without excitons, local fields, phonons or spin–orbit coupling", "program": "dft", "known_error": "In our tests on 54 crystals with direct gaps over 1.2 eV, it missed the refractive index measured below the gap by 3% on average, while Abbe numbers were about a quarter too high, and absorption near the edge was often only half the measured."}, "notes": ["If p, d or f levels of Tl and Hg form a band edge, spin–orbit coupling mixes them, which can brighten a weak or forbidden transition, though not one that parity forbids, and can shrink the spread between polarisations.", "The onsets share the error of HSE06's gap. In our tests on 150 semiconductors to which it gave 1 to 4 eV, HSE06 missed the measured gap by 0.3 eV on average, and was up to about 1 eV too narrow in ionic ones.", "In our tests on five halides of Tl or Pb, HSE06's gap with the coupling was 0.4 to 1.0 eV narrower than the measured one.", "Coordinates of k are in the reciprocal axes of the conventional cell.", "The remaining notes are on the crystal's structure and ground state.", "Without spin–orbit coupling, the gap in r²SCAN+rVV10 of a halide of Tl or Pb is typically about 10% too narrow."], "values": {"refractive_index_at_long_wavelengths": 2.08, "electronic_permittivity": 4.33, "refractive_index_at_589_nm": 2.16, "refractive_index_at_589_nm_by_polarisation": {"along a": 2.1, "along b": 2.12, "along c": 2.24}, "birefringence_at_long_wavelengths": 0.126, "birefringence_at_589_nm": 0.147, "abbe_number": 19, "onset_of_direct_absorption_at_1_per_μm_eV": 3.81, "onset_above_band_gap_eV": 0.36, "onset_of_direct_absorption_at_10_per_μm_eV": 4.11, "direct_absorption_at_589_nm_per_μm": 0, "efficiency_of_an_ideal_solar_cell_0.5_μm_thick_by_direct_absorption_percent": 0.5}, "structure": {"cell": {"a": 8.911, "b": 4.275, "c": 14.072}, "sites": [["Tl", "4c", 0.0601, 0.25, 0.1704], ["Hg", "4c", 0.3268, 0.25, 0.95], ["Cl", "4c", 0.2201, 0.25, 0.7909], ["Cl", "4c", 0.3441, 0.25, 0.5134], ["Cl", "4c", 0.4594, 0.25, 0.1044]], "relaxed_in": "r²SCAN+rVV10", "starting_structure": "a calculated one from the Materials Project"}, "ground_state": {"method": "r²SCAN+rVV10", "program": "dft", "energy_above_hull_meV_per_atom": 0, "magnetic_order": "none"}, "notes_on_the_results": {"notes": ["Every transition is moved up by 0.69 eV, which makes the least direct gap 3.45 eV, as in HSE06. That is also its band gap.", "The transition across r²SCAN+rVV10's least direct gap, at the zone-boundary point k = (0, 0, 0.5), is weak: its Kane energy 2|p|²/m is 0.03 eV, as a mean over polarisations (0.03 along a, 0.00 along b and 0.05 along c). Several states lie at each end, and the Kane energy is summed over those at one end. The first transition at that point whose mean Kane energy is 1 eV or more lies 0.80 eV higher.", "Direct absorption that is under 1 per μm, but can still matter in a thick piece, begins at the least direct gap of 3.45 eV.", "Some polarisation reaches 1 per μm at 3.74 eV, and at 3.96 eV all of them do, a spread of 0.22 eV. By axis, it is first reached at 3.74 eV along a, 3.96 eV along b and 3.80 eV along c.", "Up to 10 eV, the mean ε₂, smoothed, has peaks of 2.5 at 4.3 eV, 8.3 at 7.1 eV and 3.7 at 9.3 eV."]}, "run_times": {"this_property": ["HSE06 single point with band energies (20 atoms, 24 k-points, bands at 7 k-points): 45 s on 32 vCPUs (AMD EPYC).", "r²SCAN+rVV10 single point with independent-particle optics, 2 runs (20 atoms, 36 k-points): 51 s (1 k-point for the optics, 42 empty bands) and 12 min (96 empty bands) on 4 vCPUs (AMD EPYC).", "Together these used 77 vCPU-minutes."]}}